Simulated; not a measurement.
{"formula": "Pu2N2F", "space_group": "C2/m", "property": "Bader charges", "method": {"name": "r²SCAN, with Bader's analysis of the density", "program": "our DFT code", "known_error": "In our tests on over 100 crystals, our DFT code's and VASP's mean charges of an element differed by 0.01 e in the median, and by about 0.3 e at most, in perchlorates, where our DFT code's match a calculation with all the electrons."}, "notes": ["A Bader charge is not an oxidation state: in a salt it's usually smaller, and in an alloy it also counts how the atoms share the space.", "Our own script averages the atoms' charges, and gives any maximum of the density on a bond between two like atoms of a non-metal or metalloid to those atoms.", "The values leave out spin–orbit coupling.", "The remaining notes are on the crystal's structure and ground state.", "A partly filled 5f shell has several states in r²SCAN, and a calculation can end in one that is up to 0.1 eV per atom above the lowest, with another gap and another ranking of the magnetic orders. An order of the 5f electrons can distort a crystal far more here than it really does: in our tests it strained a cubic one by 3.5%.", "r²SCAN puts the filled 5f levels of plutonium too high and the empty ones too low, so the real gap may be much wider than r²SCAN's, as it was by 1.5 to 2 eV in our tests of three dioxides.", "r²SCAN can choose the wrong magnetic order, or give one to a crystal that really has none."], "caution": "The crystal's structure or ground state is in some doubt; see the notes after the results.", "structure": {"cell": {"a": 6.847, "b": 3.838, "c": 5.877, "beta": 93.08}, "sites": [["Pu", "4i", 0.3501, 0, 0.7304], ["N", "4i", 0.3322, 0, 0.346], ["F", "2a", 0, 0, 0]], "relaxed_in": "r²SCAN", "starting_structure": "a calculated one from the Alexandria database"}, "values": {"mean_charges_e": {"Pu": 2.0, "N": -1.57, "F": -0.86}, "mean_basin_volumes_Å3": {"Pu": 18.5, "N": 13.9, "F": 12.3}}, "ground_state": {"method": "r²SCAN", "program": "our DFT code", "energy_above_hull_meV_per_atom": 52, "magnetic_order": "ferromagnetic"}, "notes_on_the_results": {"notes": ["The remaining notes are on the crystal's structure and ground state.", "The crystal's relaxation began in space group P-3m1 with 5 atoms in the primitive cell, and didn't keep that symmetry.", "The ground state's moments on plutonium are the spins alone, without the orbital moments that spin–orbit coupling brings. The real moments on plutonium, and their order, may be quite different, or they may vanish."]}, "run_times": {"this_property": ["Our DFT code, r²SCAN single point with Bader charges (5 atoms, 1,183 k-points, spin-polarised): 71 s on 16 vCPUs (Intel Xeon)."]}}